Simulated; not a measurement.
{"formula": "LaMg2AuGe", "space_group": "I4mm", "property": "Mössbauer parameters", "of": {"nucleus": "197Au"}, "method": {"name": "r²SCAN", "program": "dft", "known_error": "Those of linear gold(I) were 11 to 38% too small, and those of square-planar gold(III) up to 1.9 mm/s off, most of all where the measured one is near zero."}, "notes": ["Spin–orbit coupling is left out, which can move the gradients at and beside Au. In our tests it moved some heavy elements' by next to nothing, and Bi's in Bi₂Se₃ by over half.", "The line was fitted to shifts from −1.47 to +2.45 mm/s, so one outside that range may be further off."], "values": {"sites": {"Au": {"isomer_shift_mm_per_s": null, "quadrupole_splitting_mm_per_s": -1.79, "Vzz_1e21_V_per_m2": -16.8, "asymmetry": 0, "Vzz_axis": "along c (towards a neighbouring Ge)"}}}, "structure": {"cell": {"a": 4.348, "c": 11.997}, "sites": [["La", "2a", 0, 0, 0], ["Mg", "4b", 0, 0.5, 0.237], ["Au", "2a", 0, 0, 0.3708], ["Ge", "2a", 0, 0, 0.5875]], "relaxed_in": "r²SCAN", "starting_structure": "a calculated one from the Open Quantum Materials Database"}, "ground_state": {"method": "r²SCAN", "program": "dft", "energy_above_hull_meV_per_atom": 0, "magnetic_order": "none"}, "notes_on_the_results": {"notes": ["The parameters are for atoms at rest. Velocities are for the γ ray of 77.3 keV. The splitting has the sign of eQVzz, for the ground level's tabulated quadrupole moment Q of +547 mb (Stone, IAEA, INDC(NDS)-0833, 2021).", "At Au the isomer shift comes out as +4.99 mm/s.", "By Löwdin's projections in the DFT code, Au's d orbitals hold 9.71 electrons, and dxy + dx²−y² − (dxz + dyz)/2 − dz² is +0.04, with z along the axis of Vzz. These counts move charge from anions to cations, so they compare only between sites with like neighbours, and to about 0.03 electron. A positive imbalance makes Vzz more positive, but uneven p orbitals, which aren't counted, often outweigh it.", "The isomer shift is against a source in Pt, from the density at the nucleus by a straight line that is fitted to the measured shifts of 12 sites. It misses those by nearly a fifth of their range, so the shift isn't given as a value."]}, "run_times": {"this_property": ["r²SCAN single point with electric field gradients (5 atoms, 4,000 k-points): 2.0 min on 4 vCPUs (Intel Xeon).", "r²SCAN single point with electric field gradients on a coarser k-mesh as a check (5 atoms, 1,728 k-points): 56 s on 4 vCPUs (Intel Xeon).", "r²SCAN single point (5 atoms, 864 k-points): 32 s on 4 vCPUs (AMD EPYC).", "Together these used 14 vCPU-minutes."]}}